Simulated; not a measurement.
{"title": "Dissociative adsorption, on bare monoclinic HfO₂(-111): ZrCl₄ dissociates at its bond to Cl", "sort": "dissociative adsorption", "process": "Steps of this sort occur in chemical vapour and atomic layer deposition. These molecules and this surface are one of many combinations that were calculated for comparison, and need not be a working process.", "equation": "ZrCl₄ → ZrCl₃* + Cl*", "notation": "A star marks what is bound to the surface.", "surface": "bare monoclinic HfO₂(-111)", "molecules": ["ZrCl₄, zirconium tetrachloride"], "series": [{"series": "on several surfaces: ZrCl₄ dissociates at its bond to Cl", "what_changes": "the surface", "here": "bare monoclinic HfO₂(-111)"}, {"series": "on bare monoclinic HfO₂(-111): MCl₄ dissociates at its bond to Cl", "what_changes": "the central atom M", "here": "Zr"}, {"series": "on bare monoclinic HfO₂(-111): ZrL₄ dissociates at its bond to L", "what_changes": "the ligand L", "here": "Cl"}], "method": {"slab": "The slab was cut from the bulk crystal, with 3 trilayers, of which the lowest is held. Its back is bare and relaxed. The cell has r²SCAN+rVV10's own lattice constants. For this record DFT relaxed all but the 36 held atoms of the slab's 108 (Hf₃₆O₇₂), in a periodic cell of 11.87 by 12.09 Å at 114° (1.31 nm²) that is 25 Å high.", "dft": "Plane-wave PAW DFT in our DFT code, with a cutoff of 540 eV (around which the plane waves fade out), the Γ point alone, Gaussian smearing of 0.01 eV and a dipole correction. Each gas is one molecule in a box, at the same cutoff. Structures were converged on r²SCAN+rVV10's own forces, to 0.03 eV/Å unless a doubt says otherwise, by our optimiser, in which a learned potential only chooses the next point. Each energy is then a single point with a search for lower electronic states, magnetic ones included. The values in HSE06-D3(BJ), rev-vdW-DF2, RPBE and ωB97M-V are such single points on r²SCAN+rVV10's structures, and not those methods' own minima or saddles. RPBE has no dispersion term, so can put a state that dispersion binds, as it does a large adsorbed molecule, far too high.", "search": "Paths were searched with the potential PET-MAD (PET-MAD-S 1.6, learned from r²SCAN without spin), with D3(BJ) added. From 16 choices of reacting atoms it relaxed 215 poses with the bonds half made, tried to climb from 32 of them to saddles, and drove the bonds from 20 other starts, and found 23 paths, repeats included. The choices were of these sorts: with the molecule's Zr brought to an O atom bonded to two Hf, and its Cl to a Hf atom bonded to six O, across the bond between those; with the molecule's Zr brought to an O atom bonded to two Hf, and its Cl to a Hf atom bonded to six O; with the molecule's Zr brought to an O atom bonded to three Hf, and its Cl to a Hf atom bonded to six O, across the bond between those; with the molecule's Zr brought to an O atom bonded to three Hf, and its Cl to a Hf atom bonded to six O; with the molecule's Zr brought to an O atom bonded to four Hf, and its Cl to a Hf atom bonded to six O; with the molecule's Zr brought to an O atom bonded to four Hf, and its Cl to a Hf atom bonded to six O, across the bond between those. A second learned potential made 148 further searches for saddles and relaxed 200 poses of the adsorbed gas. 4 of the lowest paths were then tried in DFT. The record gives one that runs downhill from the gas if there is one, and otherwise the lowest, preferring those without side reactions. Each saddle has a negative curvature in DFT, and was followed down on both sides. A lower path, or another reaction altogether, may exist. Any barrier between the gas and the path's start wasn't searched for in DFT.", "zero_point_terms": "They are harmonic, from the vibrations of 13 atoms at and around the reacting bonds, with all the others held. Each is for r²SCAN+rVV10's own states, and needn't suit a method whose value is between others.", "warnings": "The optimiser's points go through the program's interface for dynamics, which can warn of a trajectory's energy whenever the search jumps to an unrelated structure. A real change of electronic state at a given structure shows against its single point, and is then listed as a doubt."}, "known_errors": ["This sort of step missed our check against measurements. Against 2 measured activation energies of water's and methanol's sticking on Si(001), with zero-point terms added, r²SCAN+rVV10 was off by 0.45 eV on average (123% of their mean size), and too low in each. On the same structures the error was 0.27 eV (74%) in HSE06-D3(BJ), 0.33 eV (92%) in rev-vdW-DF2, 0.15 eV (40%) in RPBE. An apparent activation energy of sticking is only a rough measure of the saddle's energy from the gas. No precursor was checked.", "In 97 random steps of this kind, searched with one potential, a second search with twice the tries found a path more than 0.1 eV lower, or one with no barrier, in 16, where barriers averaged 0.9 eV. Three slower ones hadn't ended, and neither search can find a mechanism that wasn't among its routes.", "On our structures, mostly of non-metals, VASP's single points repeated 133 of r²SCAN+rVV10's barriers to 0.008 eV on average (1% of their mean size), and 159 reaction energies to 0.012 eV (1%). A finer k-mesh moved such values by under 0.01 eV on average (under 1%), and by 0.17 eV at most.", "Energies are electronic ones, extrapolated to no smearing, with no zero-point, thermal or entropy terms and no spin–orbit coupling. They hold for this slab and coverage, and the slab's size wasn't varied for this case."], "reacting_bonds": {"site_and_mechanism": "with the molecule's Zr brought to an O atom bonded to two Hf, and its Cl to a Hf atom bonded to six O, across the bond between those", "bonds_to_form": ["Zr109–O107", "Cl111–Hf97"], "bonds_to_break": ["Zr109–Cl111"], "bonds_free_to_break_or_stay": ["O107–Hf97"]}, "outcome": "One saddle was found on the path.", "values": [{"quantity": "barrier", "definition": "The energy of the saddle less that of the path's start.", "eV": {"r²SCAN+rVV10": 0.46, "HSE06-D3(BJ)": 0.47, "rev-vdW-DF2": 0.45, "RPBE": 0.5, "ωB97M-V": 0.47}, "agreement": "The slab's 4 methods with dispersion span 0.02 eV, or 4% of r²SCAN+rVV10's value.", "zero_point_term_to_add_eV": {"r²SCAN+rVV10": -0.01}}, {"quantity": "saddle's energy from the gas", "definition": "The energy of the saddle less that of the reactants apart. It's negative where the saddle lies below the gas's level.", "eV": {"r²SCAN+rVV10": -3.01, "HSE06-D3(BJ)": -3.29, "rev-vdW-DF2": -2.44, "RPBE": -0.55, "ωB97M-V": -3.22}, "agreement": "The slab's 4 methods with dispersion agree on the sign, and span 0.85 eV, or 28% of r²SCAN+rVV10's value. RPBE, without dispersion, has the same sign as r²SCAN+rVV10.", "zero_point_term_to_add_eV": {"r²SCAN+rVV10": 0.04}}, {"quantity": "reverse barrier", "definition": "The energy of the saddle less that of the path's end.", "eV": {"r²SCAN+rVV10": 0.17, "HSE06-D3(BJ)": 0.17, "rev-vdW-DF2": 0.18, "RPBE": 0.19, "ωB97M-V": 0.19}, "agreement": "The slab's 4 methods with dispersion span 0.02 eV, or 12% of r²SCAN+rVV10's value.", "zero_point_term_to_add_eV": {"r²SCAN+rVV10": 0.0}}, {"quantity": "adsorption energy", "definition": "The energy of the path's start less that of the reactants apart. It's negative where the gas binds, before it reacts. Only places near the reacting sites were searched.", "eV": {"r²SCAN+rVV10": -3.48, "HSE06-D3(BJ)": -3.76, "rev-vdW-DF2": -2.89, "RPBE": -1.05, "ωB97M-V": -3.68}, "agreement": "The slab's 4 methods with dispersion agree on the sign, and span 0.87 eV, or 25% of r²SCAN+rVV10's value. RPBE, without dispersion, has the same sign as r²SCAN+rVV10.", "zero_point_term_to_add_eV": {"r²SCAN+rVV10": 0.04}}, {"quantity": "reaction energy", "definition": "The energy of the path's end less that of the reactants apart. It's negative where the step releases energy. The product is the minimum in which this path ends, and may not be the lowest.", "eV": {"r²SCAN+rVV10": -3.19, "HSE06-D3(BJ)": -3.46, "rev-vdW-DF2": -2.61, "RPBE": -0.74, "ωB97M-V": -3.41}, "agreement": "The slab's 4 methods with dispersion agree on the sign, and span 0.85 eV, or 27% of r²SCAN+rVV10's value. RPBE, without dispersion, has the same sign as r²SCAN+rVV10.", "zero_point_term_to_add_eV": {"r²SCAN+rVV10": 0.04}}], "rate_constants": {"about": "log₁₀ of rates in s⁻¹ over one saddle at one site, by harmonic transition-state theory. Each takes its method's energies, and r²SCAN+rVV10's quantum vibrations of the atoms that the zero-point terms cover, with those under 50 cm⁻¹ raised to that. The spread is that of the methods with dispersion. It isn't the whole error, since tunnelling, other paths, anharmonic motion and the other atoms' entropy are left out. None is given where a barrier is too low for the theory, or from a molecule that the method binds by under 3kT. They haven't been checked against measurements, and aren't rates of growth or etching.", "tables": [{"of": "From the path's start over the saddle. The molecule can desorb instead, so this doesn't rank gases by how readily they react.", "rates": [{"celsius": 100, "log10_per_second": {"r²SCAN+rVV10": 6.5, "HSE06-D3(BJ)": 6.4, "rev-vdW-DF2": 6.6, "RPBE": 6.0, "ωB97M-V": 6.5}, "spread_in_decades": 0.2}, {"celsius": 200, "log10_per_second": {"r²SCAN+rVV10": 7.8, "HSE06-D3(BJ)": 7.8, "rev-vdW-DF2": 7.9, "RPBE": 7.4, "ωB97M-V": 7.8}, "spread_in_decades": 0.1}, {"celsius": 300, "log10_per_second": {"r²SCAN+rVV10": 8.7, "HSE06-D3(BJ)": 8.6, "rev-vdW-DF2": 8.8, "RPBE": 8.4, "ωB97M-V": 8.7}, "spread_in_decades": 0.2}, {"celsius": 400, "log10_per_second": {"r²SCAN+rVV10": 9.3, "HSE06-D3(BJ)": 9.3, "rev-vdW-DF2": 9.4, "RPBE": 9.0, "ωB97M-V": 9.3}, "spread_in_decades": 0.1}]}, {"of": "Backwards from the path's end over the saddle.", "rates": [{"celsius": 100, "log10_per_second": {"r²SCAN+rVV10": 9.8, "HSE06-D3(BJ)": 9.9, "rev-vdW-DF2": 9.8, "RPBE": 9.6, "ωB97M-V": 9.6}, "spread_in_decades": 0.3}, {"celsius": 200, "log10_per_second": {"r²SCAN+rVV10": 10.3, "HSE06-D3(BJ)": 10.4, "rev-vdW-DF2": 10.3, "RPBE": 10.1, "ωB97M-V": 10.2}, "spread_in_decades": 0.2}, {"celsius": 300, "log10_per_second": {"r²SCAN+rVV10": 10.7, "HSE06-D3(BJ)": 10.7, "rev-vdW-DF2": 10.6, "RPBE": 10.5, "ωB97M-V": 10.5}, "spread_in_decades": 0.2}, {"celsius": 400, "log10_per_second": {"r²SCAN+rVV10": 10.9, "HSE06-D3(BJ)": 10.9, "rev-vdW-DF2": 10.9, "RPBE": 10.7, "ωB97M-V": 10.8}, "spread_in_decades": 0.1}]}]}, "notes": ["A separate search over sites and conformers found no product of this equation alone that lies more than 0.05 eV below this path's."], "states": {"about": "All of these are r²SCAN+rVV10's, unless a key names another method. An atom's number is its place in the cell, and a bonded neighbour is any atom within about 1.3 times the sum of the covalent radii, which at a saddle can be a mere contact. Energies count from the surface before the step, with any arriving gas far away. An imaginary wavenumber is from DFT's curvature along a direction that the optimiser's model gave, so its size is a lower limit. A slab's gap and edges are those of the whole thin slab at its k-points, surface states and underside included, so they aren't the material's own. Where a molecule has no bound empty level, its LUMO is a state of its box. The dipole is the whole cell's, and is positive where its positive end is on top.", "in_order": [{"state": "the surface before the step", "is": "a minimum", "lengths_Å": {"O107–Hf97": 1.97}, "bonded_neighbours_Å": {"Hf97": "O107 1.97, O73 1.99, O94 2.11, O76 2.24, O100 2.26, O103 2.26", "O107": "Hf83 1.97, Hf97 1.97"}, "bader_charges_e": {"Hf97": 2.69, "O107": -1.25}, "gap_eV": {"r²SCAN+rVV10": 4.56, "HSE06-D3(BJ)": 5.67}, "band_edges_from_the_vacuum_eV": {"r²SCAN+rVV10": {"highest_filled": -6.86, "lowest_empty": -2.3}, "HSE06-D3(BJ)": {"highest_filled": -7.54, "lowest_empty": -1.87}}, "dipole_e_Å": 0.0}, {"state": "the arriving gas", "is": "a molecule of ZrCl₄", "lengths_Å": {"Zr109–Cl111": 2.32}, "bonded_neighbours_Å": {"Zr109": "Cl111 2.32, Cl110 2.32, Cl113 2.32, Cl112 2.32", "Cl111": "Zr109 2.32"}, "bader_charges_e": {"Zr109": 2.35, "Cl111": -0.59}, "homo_lumo_gap_eV": {"r²SCAN+rVV10": 5.3, "HSE06-D3(BJ)": 6.2}}, {"state": "the path's start", "is": "a minimum", "energy_eV": -3.48, "lengths_Å": {"Zr109–O107": 1.94, "Cl111–Hf97": 2.62, "Zr109–Cl111": 2.64, "O107–Hf97": 2.22}, "bonded_neighbours_Å": {"Hf97": "O94 2.07, O73 2.08, O76 2.16, O103 2.16, O107 2.22, O100 2.23, Cl111 2.62", "O107": "Zr109 1.94, Hf83 2.08, Hf97 2.22", "Zr109": "O107 1.94, O86 2.37, Cl112 2.35, Cl110 2.46, Cl113 2.63, Cl111 2.64", "Cl111": "Hf97 2.62, Zr109 2.64"}, "bader_charges_e": {"Hf97": 2.71, "O107": -1.27, "Zr109": 2.48, "Cl111": -0.67, "sum over the atoms from the gas": -0.15}, "gap_eV": {"r²SCAN+rVV10": 3.97, "HSE06-D3(BJ)": 5.05}, "dipole_e_Å": -0.59, "other_bonds_since_the_reactants": "O86–Zr109, Hf88–Cl113 and Hf93–Cl110 formed"}, {"state": "the saddle", "is": "a saddle", "energy_eV": -3.01, "lengths_Å": {"Zr109–O107": 1.94, "Cl111–Hf97": 2.59, "Zr109–Cl111": 3.48, "O107–Hf97": 2.17}, "angles_deg": {"Cl111–Zr109–O107": 72, "Hf97–O107–Zr109": 116, "Zr109–Cl111–Hf97": 69, "O107–Hf97–Cl111": 91}, "imaginary_wavenumber_per_cm": 90, "bonded_neighbours_Å": {"Hf97": "O94 2.08, O73 2.09, O76 2.11, O103 2.17, O107 2.17, O100 2.26, Cl111 2.59", "O107": "Zr109 1.94, Hf97 2.17, Hf83 2.18", "Zr109": "O107 1.94, O86 2.25, Cl112 2.35, Cl110 2.42, Cl113 2.50", "Cl111": "Hf97 2.59, Hf90 3.10"}, "bader_charges_e": {"Hf97": 2.71, "O107": -1.29, "Zr109": 2.48, "Cl111": -0.71, "sum over the atoms from the gas": -0.16}, "gap_eV": {"r²SCAN+rVV10": 3.73, "HSE06-D3(BJ)": 4.72}, "dipole_e_Å": -0.55, "other_bonds_since_the_reactants": "O86–Zr109, Hf88–Cl113, Hf90–Cl111 and Hf93–Cl110 formed"}, {"state": "the path's end", "is": "a minimum", "energy_eV": -3.19, "lengths_Å": {"Zr109–O107": 1.95, "Cl111–Hf97": 2.99, "Zr109–Cl111": 4.42, "O107–Hf97": 2.18}, "bonded_neighbours_Å": {"Hf97": "O73 2.04, O76 2.10, O94 2.11, O103 2.17, O100 2.17, O107 2.18, Cl111 2.99", "O107": "Zr109 1.95, Hf97 2.18, Hf83 2.23", "Zr109": "O107 1.95, O86 2.22, Cl112 2.36, Cl110 2.41, Cl113 2.46", "Cl111": "Hf90 2.55, Hf97 2.99"}, "bader_charges_e": {"Hf97": 2.73, "O107": -1.29, "Zr109": 2.48, "Cl111": -0.71, "sum over the atoms from the gas": -0.16}, "gap_eV": {"r²SCAN+rVV10": 3.7, "HSE06-D3(BJ)": 4.72}, "dipole_e_Å": -0.48, "other_bonds_since_the_reactants": "O86–Zr109, Hf88–Cl113, Hf90–Cl111 and Hf93–Cl110 formed"}]}, "structures": {"about": "Positions in Å of the reacting groups and the atoms that hold them, with the vacuum along +z. The slab is periodic in its plane, so two bonded atoms may be printed a cell apart. The minima and saddles are r²SCAN+rVV10's.", "the path's start": "O73 0.42 10.02 12.32; O76 -2.35 10.93 12.64; Hf83 2.17 9.10 13.15; O86 0.83 7.57 13.87; Hf88 2.02 5.68 13.50; Hf90 -3.58 9.34 13.33; Hf93 -1.21 6.84 13.68; O94 0.76 12.44 13.82; Hf97 -0.61 10.89 13.91; O100 -1.64 8.92 14.08; O103 -1.67 12.74 14.28; O107 1.20 9.94 14.79; Zr109 0.68 8.54 16.02; Cl110 -1.15 6.93 16.39; Cl111 -1.03 10.50 16.47; Cl112 1.77 9.08 18.03; Cl113 2.36 6.53 16.01", "the saddle": "O73 0.44 10.04 12.32; O76 -2.35 10.93 12.64; Hf83 2.16 9.12 13.17; O86 0.88 7.53 13.88; Hf88 2.03 5.68 13.45; Hf90 -3.54 9.35 13.42; Hf93 -1.20 6.79 13.63; O94 0.77 12.44 13.83; Hf97 -0.64 10.91 13.89; O100 -1.50 8.82 13.91; O103 -1.65 12.80 14.22; O107 1.04 9.92 14.86; Zr109 0.61 8.37 15.95; Cl110 -1.29 6.93 16.37; Cl111 -2.14 10.49 15.95; Cl112 1.13 9.20 18.09; Cl113 2.38 6.60 16.13", "the path's end": "O73 0.44 10.07 12.32; O76 -2.33 10.92 12.62; Hf83 2.18 9.13 13.15; O86 0.94 7.53 13.92; Hf88 2.05 5.67 13.42; Hf90 -3.56 9.39 13.47; Hf93 -1.18 6.84 13.66; O94 0.79 12.44 13.83; Hf97 -0.63 10.87 13.85; O100 -1.46 8.87 14.00; O103 -1.62 12.76 14.24; O107 1.03 9.92 14.89; Zr109 0.83 8.32 15.99; Cl110 -1.14 6.99 16.42; Cl111 -2.98 10.54 15.67; Cl112 1.19 9.29 18.11; Cl113 2.62 6.64 16.17"}, "run_times": ["search for the step's paths with the learned potential PET-MAD and D3(BJ) (113 atoms): 4,317 s on 16 vCPUs (AMD EPYC).", "first guesses at the step's saddles with the learned potential PET-MAD and D3(BJ) (113 atoms): 471 s on 16 vCPUs (AMD EPYC).", "searches for saddles and their ends with a learned potential, and not DFT, 3 runs (113 atoms): 23 to 142 s each on one shared H100.", "turning groups about their bonds, with no energies: 3 s on 4 vCPUs (Intel Xeon).", "relaxations with a learned potential, and not DFT, 2 runs (113 atoms): 31 to 34 s each on one shared H100.", "checks of the proposed structures with the learned potential PET-MAD and D3(BJ), 2 runs (113 atoms): 21 to 1,001 s each on 8 vCPUs (Intel Xeon).", "r²SCAN+rVV10 relaxation in our DFT code, with the learned potential PET-MAD choosing the steps, 8 runs (108 to 113 atoms): 39 to 541 s each on 16 vCPUs (AMD EPYC, Intel Xeon).", "r²SCAN+rVV10 single point in our DFT code, with a search for lower electronic states, 11 runs (108 to 113 atoms): 92 to 333 s each on 16 vCPUs (AMD EPYC, Intel Xeon).", "r²SCAN+rVV10 relaxation of a molecule in our DFT code, with the learned potential PET-MAD choosing the steps (5 atoms): 16 s on 8 vCPUs (AMD EPYC).", "r²SCAN+rVV10 single point of a molecule in our DFT code, with a search for lower electronic states (5 atoms): 25 s on 8 vCPUs (AMD EPYC).", "r²SCAN+rVV10 search for saddles and their ends in our DFT code, with the learned potential PET-MAD choosing the steps (113 atoms): 1,047 s on 16 vCPUs (Intel Xeon).", "search for the lowest product with the learned potential PET-MAD and D3(BJ) (113 atoms): 325 s on 16 vCPUs (Intel Xeon).", "rev-vdW-DF2 single point of a molecule in our DFT code, with a search for lower electronic states (5 atoms): 18 s on 8 vCPUs (AMD EPYC).", "RPBE single point of a molecule in our DFT code, with a search for lower electronic states (5 atoms): 8 s on 8 vCPUs (AMD EPYC).", "HSE06-D3(BJ) single point of a molecule in our DFT code, with a search for lower electronic states (5 atoms): 18 s on 8 vCPUs (AMD EPYC).", "ωB97M-V single point of a molecule in our DFT code, with a search for lower electronic states (5 atoms): 43 s on 8 vCPUs (AMD EPYC).", "rev-vdW-DF2 single point in our DFT code, with a search for lower electronic states (108 atoms): 133 s on 16 vCPUs (Intel Xeon).", "RPBE single point in our DFT code, with a search for lower electronic states (108 atoms): 52 s on 16 vCPUs (AMD EPYC).", "HSE06-D3(BJ) single point in our DFT code, with a search for lower electronic states (108 atoms): 16 s on one H200.", "ωB97M-V single point in our DFT code, with a search for lower electronic states (108 atoms): 45 s on one H200.", "rev-vdW-DF2 single points on 3 structures in our DFT code, with a search for lower electronic states (113 atoms): 238 s on 16 vCPUs (AMD EPYC).", "RPBE single points on 3 structures in our DFT code, with a search for lower electronic states (113 atoms): 235 s on 16 vCPUs (Intel Xeon).", "HSE06-D3(BJ) single points on 3 structures in our DFT code, with a search for lower electronic states (113 atoms): 90 s on one H100.", "ωB97M-V single points on 3 structures in our DFT code, with a search for lower electronic states (113 atoms): 146 s on one H100.", "r²SCAN+rVV10 force constants by finite differences in our DFT code, 4 runs (108 to 113 atoms): 733 to 1,116 s each on 16 vCPUs (AMD EPYC, Intel Xeon).", "r²SCAN+rVV10 force constants by finite differences in our DFT code (5 atoms): 84 s on 8 vCPUs (AMD EPYC)."]}